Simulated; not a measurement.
{"formula": "Mg2ZrSnO6", "space_group": "R3", "property": "second-order optical susceptibility", "method": {"name": "r²SCAN perturbation theory to third order, for the electrons at low frequency with the ions held", "program": "The DFT code, with our own scripts for the figures over directions", "known_error": "In our tests on 17 crystals with gaps over 1.5 eV in r²SCAN, a main entry was typically 15% from the one measured with infrared light and at worst 3 times it, in NaNO₂, and small entries were far rougher."}, "notes": ["The response has local fields but no excitons, and keeps r²SCAN's own gap, which is about 4.8 eV on its k-mesh, though a mesh can miss the band edges.", "d is half of χ⁽²⁾, in Voigt's notation with x along a and z along c. Symmetry, and Kleinman's at low frequency, gives the entries that aren't listed, and all change sign in the inverted crystal.", "A powder's d is Kurtz and Perry's root mean square over orientations, which ignores phase matching. The largest d is a size, without its sign.", "Miller's ratio is the powder's d over the cube of the mean linear susceptibility.", "Where a cation has a lone pair, as Pb, Bi and Sn can, r²SCAN can greatly overstate the polar distortion, as it did in PbTiO₃ and Sn₂P₂S₆.", "The values leave out spin–orbit coupling.", "The remaining notes are on the crystal's structure and ground state.", "The gap in r²SCAN is typically 20 to 30% too narrow, by our tests."], "structure": {"cell": {"a": 5.262, "c": 14.176}, "sites": [["Mg", "3a", 0, 0, 0], ["Mg", "3a", 0, 0, 0.4961], ["Zr", "3a", 0, 0, 0.2098], ["Sn", "3a", 0, 0, 0.7063], ["O", "9b", 0.0338, 0.3601, 0.7713], ["O", "9b", 0.0349, 0.6695, 0.2725]], "relaxed_in": "r²SCAN", "starting_structure": "a calculated one from the Alexandria database"}, "values": {"powder_d_pm_per_V": 2.25, "largest_d_with_pump_and_harmonic_polarised_alike_pm_per_V": 4.51, "light_polarised_for_that_d": "along c", "d_pm_per_V": {"d33": -4.51, "d22": 1.71, "d11": -0.77, "d31": 0.75}, "refractive_indices_for_light_polarised": {"across c": 1.967, "along c": 1.945}, "miller_ratio_pm_per_V": 0.098}, "ground_state": {"method": "r²SCAN", "program": "dft", "energy_above_hull_meV_per_atom": 35, "magnetic_order": "none"}, "run_times": {"this_property": ["r²SCAN DFPT Raman tensors and χ⁽²⁾ with their ground state (10 atoms, 3×3×3 k-mesh, 5×5×5 k-mesh for the density and further k-points of its own for the field's response): 33 s on 16 vCPUs (AMD EPYC)."]}}